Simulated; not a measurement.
{"formula": "SnSbS2Br", "space_group": "P2_1/m", "property": "Bader charges", "method": {"name": "r²SCAN+rVV10, with Bader's analysis of the density", "program": "our DFT code", "known_error": "In our tests on over 100 crystals, our DFT code's and VASP's mean charges of an element differed by 0.01 e in the median, and by about 0.3 e at most, in perchlorates, where our DFT code's match a calculation with all the electrons."}, "notes": ["Sites are numbered by element in the order of the structure's list, and are given only where an element's atoms differ by 0.05 e or more.", "A Bader charge is not an oxidation state: in a salt it's usually smaller, and in an alloy it also counts how the atoms share the space.", "Our own script averages the atoms' charges, and gives any maximum of the density on a bond between two like atoms of a non-metal or metalloid to those atoms.", "The values leave out spin–orbit coupling.", "The remaining notes are on the crystal's structure and ground state.", "The gap in r²SCAN+rVV10 is typically 20 to 30% too narrow, by our tests."], "structure": {"cell": {"a": 7.915, "b": 3.899, "c": 10.1, "beta": 104.58}, "sites": [["Sn", "2e", 0.2187, 0.25, 0.0127], ["Sb", "2e", 0.7168, 0.25, 0.5401], ["S", "2e", 0.4357, 0.25, 0.3534], ["S", "2e", 0.8945, 0.25, 0.8593], ["Br", "2e", 0.1867, 0.25, 0.6443]], "relaxed_in": "r²SCAN+rVV10", "starting_structure": "a calculated one from the Alexandria database"}, "values": {"mean_charges_e": {"Sn": 1.02, "Sb": 1.35, "S": -0.9, "Br": -0.56}, "charges_of_unlike_sites_e": {"S1": -0.83, "S2": -0.97}, "mean_basin_volumes_Å3": {"Sn": 34.2, "Sb": 21.6, "S": 28.1, "Br": 37.1}}, "ground_state": {"method": "r²SCAN+rVV10", "program": "our DFT code", "energy_above_hull_meV_per_atom": 77, "magnetic_order": "none"}, "run_times": {"this_property": ["Our DFT code, r²SCAN+rVV10 single point with Bader charges (10 atoms, 120 k-points): 50 s on 4 vCPUs (Intel Xeon)."]}}